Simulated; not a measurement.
{"formula": "Au3Sn2", "space_group": "Fdd2", "property": "optical response and colour of a metal", "method": {"name": "r²SCAN", "program": "dft", "known_error": "In our tests on 21 metals, its reflectance near 633 nm missed the measured one by 4 percentage points in the median, but by 19 to 28 in copper, TiN and AuAl₂, and in an earlier test by 38 in VN."}, "notes": ["The spectrum is that of independent particles, without local fields or spin–orbit coupling. The free electrons' damping isn't calculated, but taken as 0.1 eV. The transitions between bands are smeared by 0.1 eV, and their lifetimes, which would smooth peaks and dips, are left out.", "A reflectance is a flat surface's at normal incidence, and the colour is that of its mirror reflection in daylight. They and ε are means over polarisations. The film is free-standing and has that mean ε, and the sunlight is AM1.5G. The sphere is far smaller than the wavelength, and a value for a range is a mean over photon energy.", "r²SCAN puts the filled d bands of Au too high, so any transitions from them begin too low, in a true metal by some tenths of an eV.", "The lowest plasmon is taken as the first energy at which ε₁ rises through zero with an ε₂ under 2, or under 5 if that zero is sharp. The strongest peak of energy loss can lie far higher. Over 8 eV ε₁ often grazes zero, so the plasmon can be many eV wide, and another zero could have counted. Its energy hasn't been tested against measurement."], "structure": {"cell": {"a": 8.602, "b": 14.182, "c": 6.933}, "sites": [["Au", "8a", 0, 0, 0], ["Au", "16b", 0.0247, 0.1005, 0.3868], ["Sn", "16b", 0.0625, 0.2079, 0.9268]], "relaxed_in": "r²SCAN", "starting_structure": "a calculated one from the Alexandria database"}, "values": {"unscreened_plasma_energy_of_free_electrons_eV": 5.33, "least_unscreened_plasma_energy_over_polarisations_eV": 4.82, "polarisation_of_plasmon_and_onset": "along b", "lowest_plasmon_eV": 11.47, "interband_onset_eV": null, "reflectance_percent": {"450 nm": 74, "550 nm": 76, "633 nm": 75, "650 nm": 75}, "permittivity_at_633_nm": {"ε1": -22, "ε2": 25}, "interband_ε2": {"0.5 eV": 173, "0.75 eV": 112, "1 eV": 77, "1.25 eV": 49, "1.5 eV": 35, "2 eV": 24, "3 eV": 9.4, "5 eV": 4.7}, "plasmonic_quality_−ε1/ε2_at_633_nm": 0.88, "colour_CIELAB": {"L*": 90, "a*": -1, "b*": 1, "C*": 1}, "sunlight_absorbed_by_an_opaque_piece_percent": 22, "daylight_through_a_10_nm_film_percent": 17, "width_of_hyperbolic_range_eV": 0.0, "absorption_of_a_small_sphere_in_water_um2_per_um3": {"400 to 700 nm": 11, "700 to 1350 nm": 2.2}, "mean_interband_ε2_from_800_to_2500_nm": 83}, "ground_state": {"method": "r²SCAN", "program": "dft", "energy_above_hull_meV_per_atom": 60, "magnetic_order": "none"}, "notes_on_the_results": {"notes": ["The free electrons' plasma energy is 5.33 eV (5.1 along a, 6.0 along b and 4.8 along c). The plasmon is given for light polarised along b, where the crystal conducts best. With the transitions between bands, the lowest plasmon lies at 11.47 eV, where that polarisation's ε₁ rises through zero and ε₂, with the free electrons' part, is 1.3.", "For light polarised along b, the ε₂ of the transitions between bands is already over 1 at 0.3 eV, the lowest energy that is looked at, so no onset is given. A clear window, in which it stays under 1 just above the plasmon, is looked for only where the plasmon lies under 5 eV.", "At 633 nm, depending on the polarisation, it reflects 73% along a, 81% along b and 72% along c, a contrast of 9 points.", "The absorption of a small sphere of it in water has no strong, clear peak between 0.5 and 5 eV, but rises to 113 μm² per μm³ by 5 eV. The sphere's plasmon needs ε₁ near −3.5 and a small ε₂."]}, "run_times": {"this_property": ["r²SCAN single point with independent-particle optics (10 atoms, 297 k-points, 148 bands, k·p interpolation between the k-points): 3.4 min on 4 vCPUs (Intel Xeon)."]}}